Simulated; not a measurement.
{"formula": "C8H5NiS3Se2", "space_group": "P2_1", "property": "Bader charges", "method": {"name": "r²SCAN+rVV10, with Bader's analysis of the density", "program": "our DFT code", "known_error": "In our tests on over 100 crystals, our DFT code's and VASP's mean charges of an element differed by 0.01 e in the median, and by about 0.3 e at most, in perchlorates, where our DFT code's match a calculation with all the electrons."}, "notes": ["Sites are numbered by element in the order of the structure's list, and are given only where an element's atoms differ by 0.05 e or more.", "A Bader charge is not an oxidation state: in a salt it's usually smaller, and in an alloy it also counts how the atoms share the space.", "Our own script averages the atoms' charges, and gives any maximum of the density on a bond between two like atoms of a non-metal or metalloid to those atoms.", "The remaining notes are on the crystal's structure and ground state.", "Without a U, the gap in r²SCAN+rVV10 of a compound with moments on an open d shell can be several times too narrow.", "r²SCAN+rVV10 can choose the wrong magnetic order, or give one to a crystal that really has none."], "values": {"mean_charges_e": {"Ni": 0.59, "C": -0.26, "H": 0.11, "Se": 0.06, "S": 0.27}, "charges_of_unlike_sites_e": {"C1": -0.11, "C2": -0.14, "C3": -0.14, "C4": -0.37, "C5": -0.11, "C6": -0.15, "C7": -0.36, "C8": -0.68, "S1": 0.35, "S2": 0.36, "S3": 0.09}, "mean_basin_volumes_Å3": {"Ni": 12.7, "C": 10.8, "H": 6.4, "Se": 29.0, "S": 27.3}}, "structure": {"cell": {"a": 5.935, "b": 7.896, "c": 11.787, "beta": 98.74}, "sites": [["Ni", "2a", 0.0366, 0.0028, 0.2683], ["C", "2a", 0.0409, 0.67, 0.872], ["C", "2a", -0.0085, 0.8794, 0.1101], ["C", "2a", 0.1052, 0.0394, 0.1016], ["C", "2a", 0.1694, 0.0329, 0.5382], ["C", "2a", 0.2249, 0.4123, 0.8593], ["C", "2a", 0.2414, 0.5911, 0.8431], ["C", "2a", 0.3588, 0.9587, 0.5075], ["C", "2a", 0.444, 0.9867, 0.7302], ["H", "2a", -0.0011, 0.3035, 0.1328], ["H", "2a", 0.0633, 0.7564, 0.0974], ["H", "2a", 0.2731, 0.0556, 0.0783], ["H", "2a", 0.3512, 0.3188, 0.8459], ["H", "2a", 0.383, 0.6568, 0.8153], ["Se", "2a", 0.0861, 0.5846, 0.5699], ["Se", "2a", 0.3718, 0.8998, 0.3547], ["S", "2a", 0.1733, 0.0644, 0.6836], ["S", "2a", 0.4254, 0.4097, 0.3811], ["S", "2a", 0.4332, 0.4914, 0.1335]], "relaxed_in": "r²SCAN+rVV10", "starting_structure": "a measured one from the Crystallography Open Database"}, "ground_state": {"method": "r²SCAN+rVV10", "program": "our DFT code", "energy_above_hull_meV_per_atom": 309, "magnetic_order": "antiferromagnetic"}, "run_times": {"this_property": ["Our DFT code, r²SCAN+rVV10 single point with Bader charges (76 atoms, 42 k-points, spin-polarised): 6.3 min on 16 vCPUs (Intel Xeon)."]}}